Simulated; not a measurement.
{"formula": "Li4MnHfO6", "space_group": "C2", "property": "band gap", "method": {"name": "HSE06, without phonons or spin–orbit coupling, but for the values that name the coupling", "program": "dft", "known_error": "In our tests on 44 magnetic insulators of 3d metals, HSE06 missed the measured gap, mostly an edge of absorption, by 0.7 eV on average, and was usually too wide."}, "notes": ["The least direct gap is taken within one spin.", "Excitations within a partly filled d shell can absorb light far below this gap.", "That is with the moments along c, and is only an estimate, since a magnet's band edges may be other states in the two methods.", "Coordinates of k are in the reciprocal axes of the conventional cell.", "The remaining notes are on the crystal's structure and ground state.", "r²SCAN+U can choose the wrong magnetic order, or give one to a crystal that really has none."], "caution": "The crystal's structure or ground state is in some doubt; see the notes after the results.", "values": {"band_gap_eV": 4.02, "gap_type": "indirect", "valence_top_at": "Γ", "conduction_bottom_at": "zone-boundary point k = (0, 1, 0.5)", "least_direct_gap_eV": 4.32, "least_direct_gap_at": "zone-boundary point k = (0.5, 0.5, 0)", "band_gap_with_spin_orbit_eV": 4.02, "sizes_of_the_largest_moments_within_atomic_spheres_μB": {"Mn": 2.66}}, "structure": {"cell": {"a": 5.123, "b": 8.957, "c": 5.085, "beta": 108.61}, "sites": [["Li", "2a", 0, 0, 0], ["Li", "2a", 0, 0.2999, 0], ["Li", "2a", 0, 0.6795, 0], ["Li", "2b", 0, 0.8291, 0.5], ["Mn", "2b", 0, 0.162, 0.5], ["Hf", "2b", 0, 0.4946, 0.5], ["O", "4c", 0.2198, 0.3191, 0.7324], ["O", "4c", 0.2353, 0.1574, 0.2727], ["O", "4c", 0.2324, 0.0141, 0.7292]], "relaxed_in": "r²SCAN+U (U = 1.7 eV on Mn)", "starting_structure": "a calculated one from the Open Quantum Materials Database"}, "ground_state": {"method": "r²SCAN+U", "program": "dft", "energy_above_hull_meV_per_atom": 31, "band_gap_eV": 2.86, "band_gap_with_spin_orbit_eV": 2.86, "magnetic_order": "ferromagnetic", "kind_of_order_is_decided_in_this_method": false}, "notes_on_the_results": {"notes": ["Both edges belong to the majority spin.", "Spin–orbit coupling doesn't change the gap in r²SCAN+U on this structure, and so is taken not to change HSE06's.", "The remaining notes are on the crystal's structure and ground state.", "The magnetic order is undecided, since the lowest states are too close to rank with confidence.", "The gap depends on the order: in r²SCAN+U and on the same k-points, another state, with opposed spins and no net moment, has a gap that is 0.27 eV wider."]}, "run_times": {"this_property": ["HSE06 single point with band energies (12 atoms, 4×4×4 k-mesh, bands at 4 k-points, spin-polarised): 49 s on 16 vCPUs (Intel Xeon)."]}}